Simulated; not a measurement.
{"formula": "Sc6TaO12", "space_group": "R-3", "property": "Raman spectrum", "method": {"name": "harmonic modes at Γ, from force constants by displacements in r²SCAN", "program": "The DFT code, with our own scripts for the modes and their symmetries", "known_error": "In our tests on 8 metals, half of 23 measured Raman lines were met within 2.1%, but three were 13 to 15% off."}, "notes": ["Only a few kinds of bond are examined in naming a mode's motion, so it may also stretch others.", "The lines' areas aren't calculated.", "Scattering by magnons is left out.", "The k-points can move a metal's low modes far: in our tests a denser mesh raised one by half in one metal, and made a large imaginary one real in another.", "The values leave out spin–orbit coupling.", "The remaining notes are on the crystal's structure and ground state.", "r²SCAN can give a metal moments that are too large, or that the real one lacks, and can choose the wrong order."], "caution": "Some of these results are doubtful; see the notes after them.", "structure": {"cell": {"a": 9.285, "c": 8.728}, "sites": [["Sc", "18f", 0.035, 0.2513, 0.642], ["Ta", "3a", 0, 0, 0], ["O", "18f", 0.0257, 0.1928, 0.8801], ["O", "18f", 0.0258, 0.2146, 0.394]], "relaxed_in": "r²SCAN", "starting_structure": "a calculated one from the Alexandria database"}, "values": {"lines_allowed_by_symmetry": 18, "strongest_line_cm-1": null, "strongest_line_percent_of_area": null, "strongest_line_efficiency_1e-9_per_cm_per_sr": null, "total_efficiency_1e-9_per_cm_per_sr": null, "lines": [{"frequency_cm-1": 122, "symmetry": "Ag", "kinetic_energy_and_motion": "Sc 81%, O 19%"}, {"frequency_cm-1": 157, "symmetry": "Eg", "kinetic_energy_and_motion": "Sc 73%, O 27%"}, {"frequency_cm-1": 202, "symmetry": "Ag", "kinetic_energy_and_motion": "Sc 72%, O 28%"}, {"frequency_cm-1": 221, "symmetry": "Eg", "kinetic_energy_and_motion": "Sc 79%, O 21%"}, {"frequency_cm-1": 258, "symmetry": "Ag", "kinetic_energy_and_motion": "Sc 84%, O 16%"}, {"frequency_cm-1": 269, "symmetry": "Eg", "kinetic_energy_and_motion": "O 60%, Sc 40%"}, {"frequency_cm-1": 285, "symmetry": "Ag", "kinetic_energy_and_motion": "O 58%, Sc 42%"}, {"frequency_cm-1": 302, "symmetry": "Eg", "kinetic_energy_and_motion": "O 54%, Sc 46%"}, {"frequency_cm-1": 355, "symmetry": "Eg", "kinetic_energy_and_motion": "O 57%, Sc 43%; stretches Sc–O"}, {"frequency_cm-1": 362, "symmetry": "Ag", "kinetic_energy_and_motion": "O 91%"}, {"frequency_cm-1": 396, "symmetry": "Eg", "kinetic_energy_and_motion": "O 89%; stretches Sc–O"}, {"frequency_cm-1": 435, "symmetry": "Ag", "kinetic_energy_and_motion": "O 97%; stretches Sc–O"}, {"frequency_cm-1": 451, "symmetry": "Eg", "kinetic_energy_and_motion": "O 95%"}, {"frequency_cm-1": 467, "symmetry": "Ag", "kinetic_energy_and_motion": "O 96%; stretches Sc–O"}, {"frequency_cm-1": 532, "symmetry": "Ag", "kinetic_energy_and_motion": "O 95%; stretches Sc–O"}, {"frequency_cm-1": 574, "symmetry": "Eg", "kinetic_energy_and_motion": "O 99%"}, {"frequency_cm-1": 643, "symmetry": "Eg", "kinetic_energy_and_motion": "O 99%; stretches Sc–O"}, {"frequency_cm-1": 777, "symmetry": "Ag", "kinetic_energy_and_motion": "O 100%; stretches Ta–O and Sc–O"}], "optical_modes_by_where_symmetry_allows_them": {"Raman": "9Ag + 9Eg", "infrared": "9Au + 9Eu"}}, "ground_state": {"method": "r²SCAN", "program": "dft", "energy_above_hull_meV_per_atom": 67, "magnetic_order": "ferromagnetic", "kind_of_order_is_decided_in_this_method": false}, "notes_on_the_results": {"notes": ["In r²SCAN the crystal has no gap, so any laser would be in resonance.", "A separate calculation of its harmonic spectrum, by frozen waves, found no imaginary mode at its own wavevectors.", "The remaining notes are on the crystal's structure and ground state.", "The magnetic order is undecided, since the lowest states are too close to rank with confidence.", "The ground state's Fermi level lies about 0.2 eV below a gap of about 4.5 eV, with 1 hole between them for every 19 atoms. The crystal's carriers and moments are those of holes in its anions' p bands. A functional without exact exchange spreads such holes too far, and so can a hybrid on the same symmetric structure. A real crystal would probably trap them, on single anions or in bonds between two, and not be a magnetic metal."]}, "run_times": {"this_property": ["r²SCAN finite-difference Γ-point phonons with their ground state (19 atoms, 8×8×8 k-mesh, spin-polarised): 38 min on 16 vCPUs (AMD EPYC)."]}}